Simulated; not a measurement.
{"formula": "SrIn2As2O7", "space_group": "R32", "property": "large polarons", "method": {"name": "r²SCAN, by Fröhlich's model and Feynman's solution of it, from the band masses, the Born charges and the vibrations at Γ", "program": "dft", "known_error": "In our tests on six simple semiconductors and halides, the electrons' coupling lay within 20% of the value that follows from measurements in five (listed by Devreese, arXiv:cond-mat/0004497) and was half of it in CuCl (whose measured phonon we took from memory), and holes, edges of d or f bands and compounds of Pb, Bi or Po weren't tested."}, "notes": ["Spin–orbit coupling is left out. Where an edge is made of the levels of In or As, other than s levels, it can change that carrier's mass severalfold, and the other values change with the mass.", "Masses are in electron masses, at the polar phonons' energy from each band edge, and α is the Fröhlich coupling. The model leaves out short-range forces, which can trap a carrier whatever its α.", "Here k is in the reciprocal vectors of the cell that is given.", "The remaining notes are on the crystal's structure and ground state.", "The gap in r²SCAN is typically 20 to 30% too narrow, by our tests."], "caution": "Some of these results are doubtful; see the notes after them.", "structure": {"cell": {"a": 5.479, "c": 26.031}, "sites": [["Sr", "3a", 0, 0, 0], ["In", "6c", 0, 0, 0.4248], ["As", "6c", 0, 0, 0.2395], ["O", "3b", 0, 0, 0.5], ["O", "18f", 0.0412, 0.3936, 0.94]], "relaxed_in": "r²SCAN", "starting_structure": "a guess, made by putting other elements into a known structure and scaling its cell"}, "values": {"electron_frohlich_coupling": null, "electron_polaron_binding_meV": null, "electron_polaron_mass_m_e": null, "hole_frohlich_coupling": null, "hole_polaron_binding_meV": null, "hole_polaron_mass_m_e": null, "mean_longitudinal_polar_phonon_meV": null}, "ground_state": {"method": "r²SCAN", "program": "dft", "energy_above_hull_meV_per_atom": 146, "magnetic_order": "none"}, "notes_on_the_results": {"notes": ["A vibration at Γ is imaginary, at 59i cm⁻¹, so the crystal would distort. That vibration's kinetic energy is 97% O.", "ε∞ is 3.12. What follows is for the undistorted crystal, and leaves out any vibration that stays imaginary with the long wave's own field. By the others, 1/ε∞ − 1/ε₀, as a mean over directions, is 0.198. The longitudinal polar modes that screen most lie between 16 and 87 meV. One mean stands for them only roughly. Of all this, only ε∞ counts as a value.", "Electrons, at Γ: the conductivity mass is 1.1, and α uses ⟨√m⟩² = 1.1. Summed over the polar modes, α is 4.07, and with a mean phonon of 40 meV the length √(ħ/2mω) is 9.5 Å. The polaron is bound by 174 meV, and its mass is 2.8. None of these numbers for the electrons counts as a value, since the crystal would distort.", "Holes, at the zone-boundary point k = (0.5, 0, 0.5): the conductivity mass is 3.4, and α uses ⟨√m⟩² = 4.0. Summed over the polar modes, α is 7.96, and with a mean phonon of 40 meV the length √(ħ/2mω) is 4.9 Å. The polaron is bound by 387 meV, and its mass is 360. With the band's anisotropy, the coupling is taken to add to the polaron's mass as α = 9.88 would in a round band. By direction and band, the masses run from about 1.6 to 8.9 or more, so one mass stands for them only roughly. The polaron's binding and mass are unsure, since so strongly coupled a carrier may well trap itself and hop, which a large polaron's model doesn't describe. None of these numbers for the holes counts as a value, since the crystal would distort, and since in r²SCAN another valley at Γ, or a flat stretch of the band, lies within 0.05 eV of their edge, and the model leaves that out."]}, "run_times": {"this_property": ["r²SCAN DFPT Γ-point phonons, permittivity and Born charges with their ground state (12 atoms, 49 k-points, further k-points of its own for the field's response): 27 s on 16 vCPUs (AMD EPYC).", "r²SCAN single point with band energies, 3 runs (12 atoms, 49 k-points): from 5 s (bands at 3 k-points) to 71 s (bands at 56 k-points) on 4 vCPUs, summing to 83 s.", "r²SCAN single point with band energies (12 atoms, 49 k-points, bands at 98 k-points): 12 s on 16 vCPUs (AMD EPYC).", "Together these used 16 vCPU-minutes."]}}